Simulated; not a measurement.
{"formula": "LiRhO2", "space_group": "Fd-3m", "property": "Seebeck coefficient against doping and temperature", "of": {"carriers": "electrons"}, "method": {"name": "Boltzmann equation at a constant relaxation time, on HSE06's bands with spin–orbit coupling, as our own script fitted them to its levels and r²SCAN's", "program": "The DFT code and BoltzTraP2 26.3.1", "known_error": "In our only tests with gaps over 1 eV in r²SCAN, on three oxides and TiCoSb, whose gaps reach 2.2 eV, it fell short of all 14 measured coefficients, typically by a third."}, "notes": ["BoltzTraP2 interpolated the bands from 48 k-points that symmetry leaves distinct, and misses further points near the edges by about 1 meV.", "Each mass is that of one parabolic band with as many electrons and the same conductivity or Seebeck coefficient.", "While one sign of carrier conducts, the coefficient depends on how the relaxation time changes with energy, and not on its length. The second set of values has scattering in proportion to the density of states, which in doped crystals missed measurements by more, nearly always falling short, and sometimes had the wrong sign.", "Doping only moves the Fermi level in the static crystal's bands, which is crude at 10²¹ per cm³. Phonon drag and polarons are left out, and whether the crystal can be so doped or so heated isn't calculated.", "The remaining notes are on the crystal's structure and ground state.", "A real form can lie above another if it is made at high pressure or temperature. DFT can also misrank two forms, as r²SCAN puts rutile above anatase, and hcp Co above bcc.", "In our tests on compounds of Rh, Ir, Pd, Pt or Au with oxygen or a halogen, the gap in r²SCAN was typically 30 to 50% narrower than HSE06's, which may itself be too wide."], "caution": "Some of these results are doubtful; see the notes after them.", "values": {"net_doping_per_cm3": [1e+18, 1e+19, 1e+20, 1e+21], "seebeck_coefficient_microvolt_per_K": {"300 K": [-652, -454, -260, -98], "600 K": [-742, -544, -347, -162], "900 K": [-791, -592, -395, -203]}, "seebeck_coefficient_with_scattering_by_density_of_states_microvolt_per_K": {"300 K": [-599, -401, -210, -59], "600 K": [-686, -487, -291, -110], "900 K": [-735, -536, -339, -149]}, "conductivity_over_relaxation_time_1e18_per_ohm_m_s": {"300 K": [0.026, 0.26, 2.6, 24], "600 K": [0.023, 0.23, 2.3, 21], "900 K": [0.02, 0.2, 2.0, 18]}, "fermi_level_above_the_conduction_band_bottom_eV": {"300 K": [-0.13, -0.07, -0.01, 0.09], "600 K": [-0.32, -0.2, -0.08, 0.07], "900 K": [-0.54, -0.36, -0.18, 0.02]}, "conductivity_mass_in_electron_masses": {"300 K": [1.1, 1.1, 1.1, 1.2], "600 K": [1.2, 1.2, 1.2, 1.3], "900 K": [1.4, 1.4, 1.4, 1.5]}, "seebeck_mass_in_electron_masses": {"300 K": [3.4, 3.4, 3.4, 3.5], "600 K": [3.4, 3.4, 3.4, 3.4], "900 K": [3.3, 3.3, 3.3, 3.3]}, "highest_power_factor_over_relaxation_time_1e10_W_per_m_K2_s": {"300 K": 24, "600 K": 56, "900 K": 75}, "doping_at_that_power_factor_per_cm3": {"300 K": 5e+20, "600 K": 1e+21, "900 K": 1e+21}, "seebeck_coefficient_at_that_power_factor_microvolt_per_K": {"300 K": -137, "600 K": -162, "900 K": -203}, "gap_of_these_bands_eV": 3.38}, "structure": {"origin_choice": 2, "cell": {"a": 8.479}, "sites": [["Li", "16c", 0, 0, 0], ["Rh", "16d", 0.5, 0.5, 0.5], ["O", "32e", 0.2571, 0.2571, 0.2571]], "relaxed_in": "r²SCAN", "starting_structure": "a calculated one from the Materials Project"}, "ground_state": {"method": "r²SCAN", "program": "dft", "energy_above_hull_meV_per_atom": 8, "magnetic_order": "none"}, "notes_on_the_results": {"notes": ["The bands are r²SCAN's, corrected by a fit to HSE06's own levels at 34 k-points. Near the edges the fit misses a point that is left out of it by about 3 meV, on average.", "The bands have a gap of 3.38 eV, against a gap of 1.86 eV in r²SCAN with spin–orbit coupling.", "Within 0.3 eV of their bottom, the conduction bands have minima at X (3 valleys, shared by 2 bands). Valleys with a barrier of under 15 meV between them count as one.", "The highest power factor is sought among the dopings of 10¹⁷ to 10²¹ per cm³ that give the coefficient the carriers' own sign, and leave the Fermi level within 0.5 eV of the gap. At 600 and 900 K it is still rising at one of those limits.", "The remaining notes are on the crystal's structure and ground state.", "The crystal lies 8 meV per atom above another structure of this formula, a measured one (COD 1008161) in space group R-3m."]}, "run_times": {"this_property": ["r²SCAN+SOC single point with band energies, 3 runs (16 atoms, 4×4×4 k-mesh): from 8 s (bands at 11 k-points) to 16 s (bands at 44 k-points) on 16 vCPUs (Intel Xeon), summing to 35 s.", "r²SCAN+SOC single point with band energies, 2 runs (16 atoms, 4×4×4 k-mesh): 15 s (bands at 8 k-points) and 15 s (bands at 4 k-points) on 4 vCPUs (Intel Xeon).", "Gaussian-process model of a hybrid's correction to the bands, 3 runs: 1 s each on 4 vCPUs (Intel Xeon), summing to 3 s.", "HSE06+SOC single point with band energies, 2 runs (16 atoms, 3×3×3 k-mesh, light settings): 35 s (bands at 12 k-points) and 2.1 min (bands at 18 k-points) on 16 vCPUs.", "BoltzTraP2, band interpolation and Boltzmann transport (16 atoms, 18 bands, 48 irreducible k-points): 8 s on 4 vCPUs (Intel Xeon).", "BoltzTraP2, band interpolation and search for valleys (16 atoms, 18 bands, 48 irreducible k-points): 2 s on 4 vCPUs (Intel Xeon).", "Together these used 55 vCPU-minutes."]}}